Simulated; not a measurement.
{"formula": "Cs3KTh2Se6", "space_group": "C2/m", "property": "relaxed structure and formation energy", "method": {"name": "r²SCAN+rVV10", "program": "our DFT code"}, "notes": ["A learned potential took the relaxation's first steps, and DFT finished it. No distortion of lower symmetry was looked for, except any that an order of spins or orbitals brings, so the crystal may be unstable against one.", "The values with spin–orbit coupling rest on a further run, with no atom moved. All the others leave it out. In our tests on ThN and ThTe, the coupling raised the formation energy by 0.01 eV per atom in our DFT code, but by 0.06 and 0.03 in VASP.", "The hull is built from a list of measured and predicted phases of these elements, in the same method. Most of those were relaxed by a learned potential and then loosely by DFT, which in a few left the potential's cell as it was.", "In our tests the cohesive energies of Th to Cm missed by up to 1 eV per atom.", "A label such as Cs1 counts that element's sites, in the structure's order.", "The formation energy is relative to bcc Cs, bcc K, fcc Th and trigonal Se.", "Our list of phases has no other structure of this formula, so none was compared.", "Thorium has no stable isotope, so this crystal is radioactive.", "The gap in r²SCAN+rVV10 is typically 20 to 30% too narrow, by our tests."], "values": {"formation_energy_eV_per_atom": -1.815, "energy_above_hull_meV_per_atom": 14, "cohesive_energy_eV_per_atom": 4.5, "band_gap_eV": 2.02, "gap_is_direct": true, "least_direct_gap_eV": 2.02, "density_g_per_cm3": 5.28, "volume_Å3_per_atom": 36.04, "magnetic_order": "none", "formation_energy_with_spin_orbit_eV_per_atom": -1.815, "band_gap_with_spin_orbit_eV": 1.94, "least_direct_gap_with_spin_orbit_eV": 1.94, "dimensions_of_bonding": 3, "is_polar": false, "nearest_neighbours_Å": {"Th–Se": 2.75, "K–Se": 3.24, "Cs–Se": 3.48}, "neighbours": {"Cs1": "6 Se (4 at 3.48 and 2 at 3.69 Å)", "Cs2": "6 Se at 3.57 to 3.75 Å [CsSe₆ octahedron, angles 71 to 105°]", "K": "6 Se (4 at 3.24 and 2 at 3.44 Å) [KSe₆ octahedron, angles 78 to 102°]", "Th": "6 Se at 2.75 to 3.04 Å [ThSe₆ octahedron, uneven bonds, angles 81 to 98°]", "Se1": "2 Th at 2.93 Å (98° apart), 1 K at 3.44 Å and 3 Cs (1 at 3.57 and 2 at 3.68 Å)", "Se2": "3 Th (2 at 3.01 and 1 at 3.04 Å) and 3 Cs (1 at 3.69 and 2 at 3.75 Å)", "Se3": "1 Th at 2.75 Å, 2 K at 3.24 Å and 3 Cs (2 at 3.48 and 1 at 3.63 Å)"}, "lowest_mixture_of_other_formulas": [{"formula": "Cs2ThSe3", "space_group": "C2/m", "share_of_atoms": 0.75, "formation_energy_eV_per_atom": -1.822, "structure_is_from": "Alexandria"}, {"formula": "K2ThSe3", "space_group": "C2/m", "share_of_atoms": 0.25, "formation_energy_eV_per_atom": -1.852, "structure_is_from": "Alexandria"}], "energy_above_that_mixture_meV_per_atom": 14}, "structure": {"cell": {"a": 20.994, "b": 4.421, "c": 9.836, "beta": 108.66}, "sites": [["Cs", "2a", 0, 0, 0], ["Cs", "4i", 0.3475, 0, 0.6724], ["K", "2c", 0, 0, 0.5], ["Th", "4i", 0.3338, 0, 0.1718], ["Se", "4i", 0.1728, 0, 0.6371], ["Se", "4i", 0.1813, 0, 0.0443], ["Se", "4i", 0.4715, 0, 0.2472]], "relaxed_in": "r²SCAN+rVV10", "before_relaxation": {"source": "a calculated one from the Alexandria database", "space_group": "C2/m", "cell": {"a": 21.216, "b": 4.471, "c": 9.991, "beta": 108.21}, "sites": [["Cs", "2a", 0, 0, 0], ["Cs", "4i", 0.3462, 0, 0.6671], ["K", "2c", 0, 0, 0.5], ["Th", "4i", 0.3333, 0, 0.169], ["Se", "4i", 0.1735, 0, 0.6433], ["Se", "4i", 0.182, 0, 0.0432], ["Se", "4i", 0.4704, 0, 0.2449]]}}, "notes_on_the_results": {"notes": ["Through its 6 Se, Th shares edges with 4 Th. That count leaves out Cs and K.", "No moments survive from a start with parallel spins.", "The band gap is direct, at the zone-boundary point k = (1, 0, 0). The valence bands are as high at Γ, to within 0.01 eV. Here k is in the reciprocal axes of the conventional cell."], "on_the_method": {"known_error": "On compounds with a large volume per atom in our tests, it missed measured formation enthalpies by 0.06 eV per atom and volumes by 1.7% on average. Its competing phases and elements may have used any of our builds. Put on one zero, their energies agreed within 0.13 meV per atom in nine of ten, but about one magnetic run in fifty ended in another state."}}, "run_times": {"relaxation_and_ground_state": ["The learned potential PET-MAD, first guess at the structure, which DFT may not use (12 atoms): 9 s on 4 vCPUs (AMD EPYC).", "Our DFT code, r²SCAN+rVV10 single point, 2 runs (12 atoms): 9 s (15 k-points) and 29 s (24 k-points, spin-polarised) on 4 vCPUs (Intel Xeon).", "Our DFT code, r²SCAN+rVV10 relaxation, 2 runs (12 atoms): 7 s (96 k-points, 2 steps) and 20 s (24 k-points, 8 steps) on 16 vCPUs (AMD EPYC).", "Our DFT code, r²SCAN+rVV10 single point with band energies (12 atoms, 24 k-points, bands at 60 k-points): 14 s on 16 vCPUs (Intel Xeon).", "Our DFT code, r²SCAN+rVV10 single point with band energies (12 atoms, 24 k-points, bands at 12 k-points): 20 s on 4 vCPUs (Intel Xeon).", "Our DFT code, r²SCAN+rVV10+SOC single point with band energies (12 atoms, 15 k-points, bands at 10 k-points): 16 s on 16 vCPUs (Intel Xeon).", "Together these used 20 vCPU-minutes."]}}